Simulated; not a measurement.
{"material": "amorphous Si₀.₉Mg₀.₁O₁.₉ on monolayer MoS₂", "family": "amorphous insulators on monolayer channels", "design": {"channel": "MoS2", "host": "Si", "guest": "Mg", "share": 0.1, "nitrogen": 0}, "what": "one periodic stack of amorphous Si₀.₉Mg₀.₁O₁.₉ and monolayer MoS₂, with two interfaces", "formula": "Mg4Mo12H8O88S24Si40", "method": "A stack is periodic, with one perfect trigonal prismatic sheet of 12 formula units between the two faces of a film of the insulator. The film was melted and quenched alone by the learned potential PET-MAD, with every mass set to 25 u, and four hydrogens on each face, which extra anions balance (two H₂O in an oxide). Restraints kept it within 21 Å, the anions apart, and each hydrogen on an anion near its face. That potential, with D3's dispersion, laid the sheet on the film and set the stack's height. Then r²SCAN+rVV10 relaxed its atoms for up to about eight steps at Γ, and r²SCAN at one other k-point lined up the sheet and the film's middle by the potentials at their atoms. The insulator's edges are medians over 6 cells of the glass alone, which PET-MAD quenched and r²SCAN relaxed. They are from PBE0 with 1/ε∞ of exact exchange, in one snapshot of PET-MAD's zero-point and 300 K vibrations. The sheet is cut from the 2H crystal, as r²SCAN+rVV10 relaxes that. Its edges are the free sheet's in HSE06, each moved as spin–orbit coupling moves r²SCAN's. The code is our DFT code, but for the crystal, the spin–orbit shifts and the glass's ε∞, which are VASP's.", "check_against_measurements": {"summary": "This method failed its check, against 20 barriers for holes by photoemission on MoS₂ and WS₂ of one or more layers. A change of insulator was 1.31 eV off (root mean square), where 0.5 was allowed and predicting no change gives 1.28. The values were 1.0 eV off, and the worst, one each of TiO₂ and ZnO, 2.5 eV. Three changes of channel on silica were 0.95 eV off, against 0.57. Six conduction edges by internal photoemission were from 0.4 eV too low to 1.4 eV too high. These figures are from before hydrogen was tethered to the anions in the melt. The channel's gap, which the barrier for electrons subtracts, is unchecked, as are the density, the permittivity and the bonds.", "properties": {}}, "caveats": ["The barriers rest on the dipoles of the film's faces, which the potential and the assumed amount of hydrogen set, and the standard errors leave that out. The potential feels no long-range field, and nothing keeps a film unpolarised. So a stack's barriers are for the film's middle, between faces whose own can differ by 2 eV. An insulator that is grown on a sheet may meet it quite differently, and its screening of the sheet's gap isn't included.", "A stack has a gap if r²SCAN gives it over 0.3 eV at its one k-point. The others are averaged in, and the mean is unsound if they are the majority.", "By our own rule, a cell is partly crystallised if its cations' strongest Bragg peak is over half a perfect crystal's. Glassy ones have 0.15 to 0.4 of it, and some lie between.", "The hybrid's gaps of these glasses can miss those of real films by about 2 eV either way. Silica's is 9.9 eV against a measured 8.9 (Afanas'ev and Stesmans, 2000).", "The quick quench leaves defects in some films, such as molecules of water, or silicon with under four anions."], "against_photoemission": "This very pair wasn't compared. In the check's SiO₂ on monolayer MoS₂, the insulator's conduction edge over the channel's valence edge is 1.41 eV above one group's measured value. In the check's SiO₂ on multilayer MoS₂, the insulator's conduction edge over the channel's valence edge is 0.97 eV above one group's measured value. This design may miss by another amount.", "this_stack": {"electron_barrier_ev": 1.295, "hole_barrier_ev": 5.484, "r2scan_gap_at_one_k_point_ev": 2.104}, "mean_of_all_stacks": {"electron_barrier_ev": 2.899, "hole_barrier_ev": 3.879, "percent_with_a_gap": 100.0}, "partly_crystallised": false, "strongest_bragg_peak_of_the_cations": 0.19, "closest_pair_across_without_hydrogen": {"atoms": "S–O", "angstrom": 2.68}, "hydrogens_on_no_anion": 0, "oxygens_with_two_or_more_hydrogens": 1, "silicons_with_under_four_anions": 0, "quench_ps": 13.8, "structure_from_learned_potential": {"lattice_angstrom": [[11.0, 0.0, 0.0], [-5.5, 9.526, 0.0], [0.0, 0.0, 27.031]], "sites_fractional": [["Mo", 0.1494, 0.6778, 0.0583], ["S", 0.816, 0.3433, 0.0003], ["S", 0.8145, 0.343, 0.1151], ["Mo", 0.3161, 0.0101, 0.0582], ["S", 0.9808, 0.677, 0.0015], ["S", 0.9818, 0.6794, 0.1143], ["Mo", 0.1493, 0.1768, 0.0583], ["S", 0.8138, 0.843, 0.0005], ["S", 0.8153, 0.8436, 0.1157], ["Mo", 0.3152, 0.5096, 0.0587], ["S", 0.9825, 0.1765, 0.0008], ["S", 0.9818, 0.1762, 0.1157], ["Mo", 0.4824, 0.8434, 0.0585], ["S", 0.1493, 0.5102, 0.0011], ["S", 0.1477, 0.5104, 0.116], ["Mo", 0.4819, 0.3436, 0.0583], ["S", 0.1505, 0.0114, 0.0005], ["S", 0.1493, 0.0104, 0.1157], ["Mo", 0.6481, 0.6763, 0.0583], ["S", 0.3153, 0.3438, 0.0009], ["S", 0.3152, 0.3431, 0.116], ["Mo", 0.815, 0.0096, 0.0581], ["S", 0.4813, 0.6762, 0.0011], ["S", 0.482, 0.6766, 0.1161], ["Mo", 0.6489, 0.1759, 0.0576], ["S", 0.3166, 0.8438, 0.0009], ["S", 0.3158, 0.8443, 0.116], ["Mo", 0.8139, 0.5092, 0.0581], ["S", 0.4817, 0.1766, 0.0007], ["S", 0.4833, 0.1772, 0.1156], ["Mo", 0.9823, 0.8456, 0.0577], ["S", 0.6478, 0.5102, 0.0006], ["S", 0.6491, 0.5104, 0.1161], ["Mo", 0.9816, 0.3428, 0.0584], ["S", 0.6487, 0.0088, 0.0006], ["S", 0.6495, 0.011, 0.1157], ["Si", 0.0636, 0.1649, 0.6398], ["O", 0.0208, 0.3137, 0.7504], ["O", 0.9995, 0.7614, 0.6653], ["Si", 0.6757, 0.2912, 0.4655], ["O", 0.2237, 0.5013, 0.6889], ["Si", 0.3877, 0.93, 0.4944], ["O", 0.9529, 0.3256, 0.3953], ["O", 0.3642, 0.643, 0.2968], ["O", 0.1004, 0.2821, 0.8378], ["O", 0.573, 0.7741, 0.8172], ["Si", 0.526, 0.3776, 0.6858], ["O", 0.4209, 0.8483, 0.3544], ["O", 0.6386, 0.5086, 0.7185], ["Si", 0.9084, 0.9787, 0.4475], ["Si", 0.2763, 0.6622, 0.7132], ["O", 0.1137, 0.6925, 0.909], ["O", 0.0164, 0.7704, 0.2356], ["O", 0.9616, 0.7638, 0.3313], ["O", 0.6445, 0.0136, 0.6521], ["Si", 0.3857, 0.1003, 0.7459], ["O", 0.9207, 0.168, 0.6347], ["Si", 0.7648, 0.1165, 0.613], ["O", 0.6988, 0.1623, 0.4808], ["Si", 0.3207, 0.0511, 0.4022], ["O", 0.9574, 0.0979, 0.4003], ["Si", 0.8286, 0.634, 0.5488], ["Si", 0.3171, 0.0205, 0.5888], ["Si", 0.5882, 0.9325, 0.3388], ["Si", 0.9587, 0.2209, 0.8025], ["O", 0.5701, 0.2969, 0.8846], ["Si", 0.7683, 0.3961, 0.628], ["Si", 0.5404, 0.4435, 0.5083], ["O", 0.345, 0.2949, 0.8478], ["O", 0.8631, 0.2862, 0.8231], ["Si", 0.7248, 0.5497, 0.7714], ["O", 0.5354, 0.3667, 0.3284], ["Si", 0.5657, 0.2541, 0.3548], ["Si", 0.1059, 0.4559, 0.4067], ["O", 0.7975, 0.5048, 0.5839], ["O", 0.6186, 0.2911, 0.4114], ["O", 0.1648, 0.9186, 0.3914], ["O", 0.1554, 0.3343, 0.2409], ["O", 0.771, 0.2642, 0.6039], ["Si", 0.9619, 0.5776, 0.4649], ["O", 0.2242, 0.9861, 0.7469], ["Si", 0.4092, 0.6889, 0.8211], ["O", 0.8794, 0.774, 0.5815], ["O", 0.4259, 0.1, 0.3541], ["O", 0.2861, 0.3845, 0.7655], ["Si", 0.8305, 0.4446, 0.237], ["Si", 0.7488, 0.1851, 0.2876], ["O", 0.8312, 0.4253, 0.4688], ["Si", 0.545, 0.4232, 0.2717], ["Mg", 0.1629, 0.1998, 0.441], ["Si", 0.0195, 0.7018, 0.2877], ["Si", 0.1646, 0.7027, 0.8527], ["O", 0.4171, 0.2406, 0.7151], ["O", 0.432, 0.4166, 0.6482], ["O", 0.5628, 0.5782, 0.2808], ["O", 0.5205, 0.9088, 0.5056], ["O", 0.2549, 0.7717, 0.5006], ["O", 0.9169, 0.5205, 0.1897], ["O", 0.1298, 0.6717, 0.7152], ["O", 0.4234, 0.4006, 0.5511], ["O", 0.5996, 0.4588, 0.8115], ["Mg", 0.7608, 0.8599, 0.7973], ["O", 0.6982, 0.2615, 0.3266], ["Si", 0.2662, 0.3742, 0.8261], ["O", 0.1855, 0.5827, 0.3692], ["O", 0.3986, 0.7846, 0.6797], ["Si", 0.8708, 0.162, 0.3723], ["O", 0.4796, 0.036, 0.7209], ["Si", 0.6865, 0.0195, 0.5036], ["O", 0.7976, 0.2782, 0.2387], ["O", 0.1828, 0.7457, 0.3013], ["Si", 0.2864, 0.7084, 0.3296], ["Si", 0.3469, 0.3202, 0.6009], ["Si", 0.1686, 0.3569, 0.725], ["O", 0.3949, 0.9938, 0.4411], ["O", 0.379, 0.0338, 0.5343], ["O", 0.4701, 0.4645, 0.4589], ["O", 0.3724, 0.6427, 0.4546], ["O", 0.8833, 0.4809, 0.6711], ["O", 0.9234, 0.5309, 0.2865], ["O", 0.8812, 0.0564, 0.7962], ["O", 0.404, 0.9844, 0.6272], ["O", 0.6247, 0.808, 0.3306], ["O", 0.9797, 0.657, 0.4142], ["O", 0.6129, 0.3321, 0.6493], ["O", 0.0682, 0.5549, 0.8242], ["Si", 0.0142, 0.8605, 0.6169], ["Si", 0.0013, 0.8016, 0.3886], ["O", 0.1824, 0.2926, 0.6021], ["O", 0.3333, 0.6638, 0.7666], ["O", 0.8472, 0.4825, 0.8767], ["O", 0.0345, 0.0587, 0.4846], ["O", 0.327, 0.1665, 0.6042], ["Si", 0.3911, 0.5234, 0.4261], ["O", 0.6839, 0.5915, 0.5194], ["O", 0.6228, 0.0215, 0.287], ["Mg", 0.0512, 0.8082, 0.7517], ["O", 0.3312, 0.761, 0.8516], ["O", 0.677, 0.4337, 0.2426], ["O", 0.3436, 0.5331, 0.8462], ["O", 0.4579, 0.1679, 0.7999], ["O", 0.1555, 0.8976, 0.5881], ["O", 0.7599, 0.9526, 0.4697], ["Si", 0.4837, 0.9561, 0.6715], ["O", 0.8986, 0.8428, 0.4191], ["O", 0.5784, 0.3198, 0.5035], ["O", 0.0955, 0.535, 0.4606], ["O", 0.4075, 0.3262, 0.2392], ["O", 0.2453, 0.5373, 0.5413], ["Si", 0.2568, 0.6271, 0.4956], ["O", 0.9588, 0.6649, 0.5118], ["O", 0.4579, 0.5668, 0.3726], ["O", 0.8224, 0.7209, 0.7746], ["O", 0.1422, 0.2251, 0.6913], ["Mg", 0.1879, 0.4951, 0.6077], ["O", 0.3122, 0.1818, 0.4214], ["O", 0.0255, 0.0051, 0.6341], ["Si", 0.8987, 0.4476, 0.8248], ["O", 0.8328, 0.4883, 0.7773], ["O", 0.2159, 0.3981, 0.4212], ["O", 0.7481, 0.0442, 0.5595], ["Si", 0.5049, 0.6467, 0.319], ["O", 0.8876, 0.186, 0.3128], ["O", 0.1139, 0.615, 0.619], ["O", 0.7017, 0.0475, 0.3795], ["Si", 0.4922, 0.3035, 0.834], ["Si", 0.0312, 0.6271, 0.664], ["O", 0.1306, 0.8124, 0.8208], ["H", 0.0694, 0.2882, 0.2598], ["H", 0.153, 0.4101, 0.224], ["H", 0.3208, 0.3287, 0.2434], ["H", 0.9881, 0.6976, 0.2096], ["H", 0.0138, 0.6267, 0.9125], ["H", 0.5193, 0.2245, 0.9088], ["H", 0.7504, 0.419, 0.887], ["H", 0.2077, 0.9082, 0.8174]]}, "structure_after_r2scan": {"lattice_angstrom": [[11.0, 0.0, 0.0], [-5.5, 9.526, 0.0], [0.0, 0.0, 27.031]], "sites_fractional": [["Mo", 0.1198, 0.6825, 0.0563], ["S", 0.7871, 0.3493, 0.9982], ["S", 0.7847, 0.3475, 0.1135], ["Mo", 0.2863, 0.0154, 0.0561], ["S", 0.9516, 0.6815, 0.9989], ["S", 0.9526, 0.6848, 0.1129], ["Mo", 0.1204, 0.1827, 0.056], ["S", 0.7856, 0.8493, 0.998], ["S", 0.7871, 0.8494, 0.1137], ["Mo", 0.2865, 0.5156, 0.0562], ["S", 0.9535, 0.183, 0.9984], ["S", 0.9535, 0.1823, 0.114], ["Mo", 0.4535, 0.8491, 0.0565], ["S", 0.1197, 0.5152, 0.9988], ["S", 0.12, 0.5158, 0.1142], ["Mo", 0.4534, 0.3496, 0.0561], ["S", 0.1208, 0.0167, 0.9979], ["S", 0.1196, 0.0155, 0.1137], ["Mo", 0.62, 0.6823, 0.0561], ["S", 0.2868, 0.3496, 0.9983], ["S", 0.2867, 0.349, 0.114], ["Mo", 0.7865, 0.0159, 0.056], ["S", 0.4531, 0.6825, 0.9985], ["S", 0.4534, 0.6821, 0.1141], ["Mo", 0.62, 0.1819, 0.0555], ["S", 0.2875, 0.8492, 0.999], ["S", 0.2863, 0.8492, 0.1142], ["Mo", 0.7858, 0.5151, 0.0563], ["S", 0.4528, 0.1824, 0.9983], ["S", 0.4537, 0.1825, 0.1136], ["Mo", 0.9532, 0.8504, 0.0553], ["S", 0.6198, 0.5158, 0.9983], ["S", 0.6198, 0.5157, 0.1142], ["Mo", 0.953, 0.3492, 0.0565], ["S", 0.6195, 0.0147, 0.9981], ["S", 0.6205, 0.0165, 0.114], ["Si", 0.0713, 0.1627, 0.6402], ["O", 0.0265, 0.3131, 0.7501], ["O", 0.0058, 0.7578, 0.6649], ["Si", 0.6858, 0.2908, 0.4657], ["O", 0.2312, 0.4996, 0.6893], ["Si", 0.3947, 0.9261, 0.4941], ["O", 0.9622, 0.3231, 0.3958], ["O", 0.3747, 0.644, 0.2973], ["O", 0.1032, 0.2789, 0.8375], ["O", 0.5755, 0.7706, 0.8189], ["Si", 0.533, 0.3767, 0.686], ["O", 0.4302, 0.8477, 0.3552], ["O", 0.6447, 0.5096, 0.7181], ["Si", 0.9177, 0.9772, 0.448], ["Si", 0.2834, 0.6601, 0.7142], ["O", 0.117, 0.6969, 0.9097], ["O", 0.0244, 0.7674, 0.2368], ["O", 0.9679, 0.7606, 0.3323], ["O", 0.6514, 0.0122, 0.6531], ["Si", 0.3884, 0.0978, 0.7455], ["O", 0.9277, 0.1642, 0.6349], ["Si", 0.7715, 0.1143, 0.6138], ["O", 0.7092, 0.1625, 0.482], ["Si", 0.3301, 0.0516, 0.4025], ["O", 0.9661, 0.0958, 0.4008], ["Si", 0.8373, 0.6322, 0.5491], ["Si", 0.3253, 0.018, 0.5884], ["Si", 0.5974, 0.9312, 0.3394], ["Si", 0.9622, 0.2203, 0.8024], ["O", 0.573, 0.2902, 0.8844], ["Si", 0.7761, 0.3945, 0.6287], ["Si", 0.5495, 0.4421, 0.5084], ["O", 0.3477, 0.291, 0.8485], ["O", 0.8676, 0.2866, 0.8227], ["Si", 0.7281, 0.547, 0.7717], ["O", 0.5479, 0.3677, 0.3292], ["Si", 0.5759, 0.2533, 0.3549], ["Si", 0.1154, 0.4534, 0.4066], ["O", 0.8053, 0.5034, 0.5846], ["O", 0.627, 0.2877, 0.412], ["O", 0.1718, 0.9246, 0.3911], ["O", 0.1753, 0.3521, 0.2501], ["O", 0.779, 0.2626, 0.6047], ["Si", 0.9732, 0.5774, 0.4653], ["O", 0.2265, 0.9847, 0.7439], ["Si", 0.4116, 0.6857, 0.8229], ["O", 0.8876, 0.7732, 0.5814], ["O", 0.4345, 0.1002, 0.3545], ["O", 0.2916, 0.3823, 0.7663], ["Si", 0.8413, 0.4446, 0.2371], ["Si", 0.7587, 0.1836, 0.2876], ["O", 0.8412, 0.4257, 0.4678], ["Si", 0.5552, 0.4222, 0.272], ["Mg", 0.1724, 0.1975, 0.4408], ["Si", 0.0264, 0.6983, 0.2886], ["Si", 0.1668, 0.7014, 0.854], ["O", 0.4236, 0.2397, 0.715], ["O", 0.4393, 0.4149, 0.648], ["O", 0.5729, 0.5773, 0.2815], ["O", 0.5288, 0.907, 0.5053], ["O", 0.2631, 0.7675, 0.5013], ["O", 0.9309, 0.5262, 0.1914], ["O", 0.137, 0.6698, 0.7156], ["O", 0.4329, 0.3992, 0.5515], ["O", 0.6011, 0.4515, 0.8104], ["Mg", 0.7648, 0.8577, 0.8003], ["O", 0.708, 0.2579, 0.3277], ["Si", 0.2697, 0.3708, 0.827], ["O", 0.1974, 0.5821, 0.3704], ["O", 0.4057, 0.7829, 0.6806], ["Si", 0.8787, 0.1592, 0.3725], ["O", 0.4834, 0.0339, 0.7209], ["Si", 0.6947, 0.0181, 0.5041], ["O", 0.8081, 0.2778, 0.2393], ["O", 0.1897, 0.744, 0.3036], ["Si", 0.2961, 0.708, 0.3302], ["Si", 0.3551, 0.3175, 0.6009], ["Si", 0.175, 0.3554, 0.7257], ["O", 0.3994, 0.9868, 0.4406], ["O", 0.3866, 0.0308, 0.5338], ["O", 0.4799, 0.4638, 0.4592], ["O", 0.3817, 0.6405, 0.4552], ["O", 0.8916, 0.4786, 0.6716], ["O", 0.9302, 0.5277, 0.2884], ["O", 0.8832, 0.0557, 0.7953], ["O", 0.412, 0.9809, 0.6265], ["O", 0.6342, 0.8066, 0.3318], ["O", 0.9975, 0.6622, 0.4156], ["O", 0.6207, 0.331, 0.6499], ["O", 0.0713, 0.5557, 0.8242], ["Si", 0.0224, 0.8586, 0.617], ["Si", 0.0106, 0.8022, 0.3889], ["O", 0.1902, 0.2894, 0.6023], ["O", 0.3387, 0.6609, 0.7675], ["O", 0.8476, 0.4834, 0.8754], ["O", 0.0448, 0.0568, 0.4848], ["O", 0.3364, 0.1644, 0.6041], ["Si", 0.4, 0.5215, 0.4261], ["O", 0.6931, 0.5904, 0.5197], ["O", 0.6315, 0.0197, 0.2877], ["Mg", 0.057, 0.8062, 0.7529], ["O", 0.3328, 0.7575, 0.8525], ["O", 0.6863, 0.4308, 0.2434], ["O", 0.3454, 0.5293, 0.8473], ["O", 0.4564, 0.1619, 0.8], ["O", 0.1634, 0.8959, 0.588], ["O", 0.7703, 0.9526, 0.4709], ["Si", 0.4896, 0.9541, 0.672], ["O", 0.906, 0.8401, 0.42], ["O", 0.5891, 0.3195, 0.5041], ["O", 0.1047, 0.5315, 0.4612], ["O", 0.415, 0.3229, 0.2415], ["O", 0.253, 0.5329, 0.5417], ["Si", 0.2649, 0.623, 0.4959], ["O", 0.9682, 0.6614, 0.5129], ["O", 0.4664, 0.5645, 0.3728], ["O", 0.8248, 0.7182, 0.7759], ["O", 0.1492, 0.224, 0.6917], ["Mg", 0.1978, 0.4941, 0.6084], ["O", 0.3257, 0.1827, 0.4238], ["O", 0.0343, 0.0033, 0.6347], ["Si", 0.902, 0.4475, 0.8248], ["O", 0.8379, 0.4876, 0.7764], ["O", 0.2253, 0.396, 0.4219], ["O", 0.7532, 0.0411, 0.5605], ["Si", 0.5146, 0.6459, 0.3192], ["O", 0.8951, 0.1809, 0.3134], ["O", 0.1223, 0.613, 0.6194], ["O", 0.7101, 0.0446, 0.3809], ["Si", 0.4944, 0.298, 0.8347], ["Si", 0.0392, 0.6248, 0.6644], ["O", 0.1362, 0.8127, 0.821], ["H", 0.0836, 0.2692, 0.2509], ["H", 0.1668, 0.412, 0.2258], ["H", 0.3312, 0.3316, 0.2437], ["H", 0.9962, 0.693, 0.2107], ["H", 0.0171, 0.639, 0.9157], ["H", 0.5213, 0.2377, 0.9134], ["H", 0.7531, 0.4175, 0.8873], ["H", 0.2067, 0.9109, 0.8238]]}, "definitions": "The barrier for holes is the channel's valence edge less the insulator's, and that for electrons is the insulator's conduction edge less the channel's. By our own rule, the glass's valence edge passes over one filled level for every 20 anions, which in oxides usually puts it 0.2 to 0.7 eV under the highest, and with nitrogen can put it further. Its conduction edge passes over up to as many empty levels that are spread over fewer than ten atoms.", "run_times": ["r²SCAN and HSE06 on the channel in our DFT code, 2 runs (3 to 12 atoms): 8 to 30 s each on 16 vCPUs (AMD EPYC, Intel Xeon).", "melt, quench and vibrations of the glass with PET-MAD, 6 runs (116 atoms): 1,085 to 1,237 s each on 4 vCPUs (Intel Xeon).", "r²SCAN relaxation of the glass in our DFT code, 6 runs (116 atoms): 180 to 485 s each on 16 vCPUs (AMD EPYC, Intel Xeon).", "levels of the glass in our DFT code, once with HSE06 and twice with dielectric-dependent PBE0, 6 runs (116 atoms): 208 to 313 s each on 16 vCPUs (AMD EPYC).", "melt and quench of the film with PET-MAD, 16 runs (140 atoms): 2,086 to 3,187 s each on 4 vCPUs (AMD EPYC).", "relaxation of the sheet on the film with PET-MAD and D3, 16 runs (176 atoms): 376 to 740 s each on 4 vCPUs (AMD EPYC).", "r²SCAN+rVV10 relaxation of the stack in our DFT code, 16 runs (176 atoms): 54 to 127 s each on 16 vCPUs (AMD EPYC, Intel Xeon)."]}